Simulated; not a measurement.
{"formula": "ZnPt(NH3)4(C2O4)2·4H2O", "space_group": "Immm", "property": "effective masses", "method": {"name": "r²SCAN+rVV10 without spin–orbit coupling or phonons, as the bare bands' conductivity masses, averaged over each edge's carriers at 300 K", "program": "The DFT code and BoltzTraP2 26.3.1"}, "notes": ["A carrier's mass is the harmonic mean over directions.", "The distance to the next band is the least at one k-point, among the states within 0.1 eV of the edge.", "A density-of-states mass gives the effective density of states at 300 K, and can lie under the conductivity mass where a band isn't parabolic.", "Spin–orbit coupling on its heavy atoms can change the masses markedly.", "Values are capped at 50 mₑ. A heavier mass is only rough, and the interpolation's noise can make it far too light.", "Coordinates of k are in the reciprocal axes of the conventional cell.", "The remaining notes are on the crystal's structure and ground state.", "In a crystal of molecules, the gap in r²SCAN+rVV10 was typically 35 to 45% narrower than by G₀W₀ in our tests.", "With spin–orbit coupling a gap in r²SCAN+rVV10 is usually too narrow, so it needn't be nearer the real one than the gap without."], "values": {"electron_mass_mₑ": 23, "electron_masses_by_direction_mₑ": {"along a": 14, "along b": 21, "along c": "over 50"}, "electron_density_of_states_mass_mₑ": 14, "effective_density_of_conduction_states_at_300_K_per_cm3": 1.3e+21, "conduction_bottom_at": "near k = (0.54, 0, 0)", "distance_to_the_next_conduction_band_eV": 0.05, "hole_mass_mₑ": 8.9, "hole_masses_by_direction_mₑ": {"along b": 3.0, "along a": "over 50", "along c": "over 50"}, "hole_density_of_states_mass_mₑ": 13, "effective_density_of_valence_states_at_300_K_per_cm3": 1.1e+21, "valence_top_at": "zone-boundary point k = (0.5, 0.5, 0.5)", "distance_to_the_next_valence_band_eV": 0.14}, "structure": {"cell": {"a": 7.11, "b": 7.093, "c": 15.03}, "sites": [["N", "8m", 0.2068, 0, 0.4048], ["H", "8l", 0, 0.3895, 0.3129], ["H", "8m", 0.1485, 0, 0.3427], ["H", "8m", 0.3612, 0, 0.0542], ["H", "16o", 0.2074, 0.3843, 0.0917], ["Zn", "2a", 0, 0, 0], ["Pt", "2c", 0.5, 0.5, 0], ["C", "8l", 0, 0.1103, 0.1809], ["O", "4e", 0.2843, 0, 0], ["O", "4j", 0.5, 0, 0.1476], ["O", "8l", 0, 0.1878, 0.2548], ["O", "8l", 0, 0.1913, 0.1057]], "relaxed_in": "r²SCAN+rVV10", "starting_structure": "a calculated one from the Open Quantum Materials Database"}, "ground_state": {"method": "r²SCAN+rVV10", "program": "dft", "energy_above_hull_meV_per_atom": 56, "magnetic_order": "none"}, "notes_on_the_results": {"notes": ["Electrons, whose edge lies at a point near k = (0.54, 0, 0): 13.5 mₑ along a, 21.4 along b and 140 along c, with a harmonic mean of 23.4. Their density-of-states mass, with all bands and valleys, is 13.6 mₑ. At the edge's own wavevector, the next band lies 0.11 eV higher. Among the states within 0.1 eV of the edge, that vertical distance falls to about 0.05 eV.", "Holes, whose edge lies at the zone-boundary point k = (0.5, 0.5, 0.5): 3.00 mₑ along b, 250 along a and 4400 along c, with a harmonic mean of 8.90. Their density-of-states mass, with all bands and valleys, is 12.5 mₑ. At the edge's own wavevector, the next band lies 0.19 eV lower. Among the states within 0.1 eV of the edge, that vertical distance falls to about 0.14 eV."], "on_the_method": {"known_error": "We have no test on crystals of molecules or on bands as narrow as its electrons' and holes', whose masses depend strongly on the functional, and whose real carriers often hop as small polarons."}}, "run_times": {"this_property": ["r²SCAN+rVV10 single point with band energies, 5 runs (42 atoms, 32 k-points): from 6 s (bands at 2 k-points) to 53 s (bands at 320 k-points) on 16 vCPUs, summing to 2.6 min.", "BoltzTraP2, band interpolation and Boltzmann transport (42 atoms, 7 bands, 163 irreducible k-points): 3 s on 4 vCPUs (AMD EPYC).", "Together these used 42 vCPU-minutes."]}}